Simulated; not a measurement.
{"formula": "SrSiO3", "space_group": "C2/c", "property": "infrared spectrum", "method": {"name": "r²SCAN, from the harmonic vibrations at Γ and the Born charges", "program": "dft", "known_error": "In our tests of r²SCAN on 200 measured infrared and Raman lines of 41 crystals, half of the frequencies were within 1.6% and nine in ten within 7%, soft ones worst, but no intensity was compared with a measurement."}, "notes": ["By symmetry, the optical modes are 20Ag + 22Bg, seen in Raman spectra alone; and 22Au + 23Bu, seen in infrared spectra alone.", "The lines are at their harmonic, transverse frequencies. Stability away from Γ wasn't calculated. Only some are described one by one, mostly the strongest. Intensities are areas, averaged over directions and for a mole of the formula as it's written. A relative one has the largest as 100, and is null where symmetry forbids the line. Brackets give the direction of the field that is absorbed. Only the main shares of the kinetic energy are given. A line with no motion named may still stretch bonds.", "The remaining notes are on the crystal's structure and ground state.", "The gap in r²SCAN is typically 20 to 30% too narrow, by our tests."], "structure": {"cell": {"a": 12.347, "b": 7.153, "c": 10.89, "beta": 111.61}, "sites": [["Sr", "4c", 0.25, 0.25, 0], ["Sr", "8f", 0.0868, 0.2404, 0.4991], ["Si", "4e", 0, 0.8315, 0.25], ["Si", "8f", 0.1239, 0.4579, 0.2462], ["O", "4e", 0, 0.3686, 0.25], ["O", "8f", 0.0472, 0.0655, 0.8893], ["O", "8f", 0.1067, 0.3105, 0.7482], ["O", "8f", 0.127, 0.4079, 0.1049], ["O", "8f", 0.2224, 0.4058, 0.3846]], "relaxed_in": "r²SCAN", "starting_structure": "a measured one from the Crystallography Open Database"}, "values": {"infrared_active_lines": 45, "strongest_line_cm-1": 1048, "its_intensity_km_per_mol": 773, "total_intensity_km_per_mol": 2973, "highest_polar_longitudinal_frequency_cm-1": 1147, "lines": [{"frequency_cm-1": 89, "symmetry": "Bu (⊥ b)", "relative_intensity": 0, "raman_active": false, "kinetic_energy": "Sr 90%"}, {"frequency_cm-1": 420, "symmetry": "Bu (⊥ b)", "relative_intensity": 20, "raman_active": false, "kinetic_energy": "O 68%, Si 32%", "motion": "bends Si₃O₉ groups"}, {"frequency_cm-1": 700, "symmetry": "Bu (⊥ b)", "relative_intensity": 22, "raman_active": false, "kinetic_energy": "Si 63%, O 37%", "motion": "stretches Si–O"}, {"frequency_cm-1": 700, "symmetry": "Au (∥ b)", "relative_intensity": 22, "raman_active": false, "kinetic_energy": "Si 62%, O 38%", "motion": "stretches Si–O"}, {"frequency_cm-1": 914, "symmetry": "Bu (⊥ b)", "relative_intensity": 34, "raman_active": false, "kinetic_energy": "O 70%, Si 30%", "motion": "stretches Si–O"}, {"frequency_cm-1": 925, "symmetry": "Au (∥ b)", "relative_intensity": 35, "raman_active": false, "kinetic_energy": "O 70%, Si 30%", "motion": "stretches Si–O"}, {"frequency_cm-1": 967, "symmetry": "Bu (⊥ b)", "relative_intensity": 26, "raman_active": false, "kinetic_energy": "O 89%", "motion": "stretches Si–O"}, {"frequency_cm-1": 971, "symmetry": "Au (∥ b)", "relative_intensity": 23, "raman_active": false, "kinetic_energy": "O 88%", "motion": "stretches Si–O"}, {"frequency_cm-1": 1048, "symmetry": "Bu (⊥ b)", "relative_intensity": 100, "raman_active": false, "kinetic_energy": "O 51%, Si 49%", "motion": "stretches Si–O antisymmetrically"}, {"frequency_cm-1": 1148, "symmetry": "Bg", "relative_intensity": null, "raman_active": true, "kinetic_energy": "O 52%, Si 48%", "motion": "stretches Si–O antisymmetrically"}], "all_absorbing_lines_cm-1": [89, 92, 118, 124, 127, 128, 134, 140, 140, 164, 166, 167, 177, 178, 183, 193, 198, 219, 282, 289, 298, 322, 324, 336, 348, 350, 420, 423, 463, 480, 494, 539, 544, 565, 700, 700, 903, 914, 925, 967, 971, 977, 1048, 1056, 1064], "their_relative_intensities": [0, 0, 2, 0, 1, 1, 2, 2, 1, 0, 1, 2, 11, 11, 4, 0, 2, 20, 2, 2, 1, 2, 0, 1, 0, 0, 20, 19, 0, 0, 0, 10, 0, 0, 22, 22, 0, 34, 35, 26, 23, 1, 100, 0, 6]}, "ground_state": {"method": "r²SCAN", "program": "dft", "energy_above_hull_meV_per_atom": 0, "magnetic_order": "none"}, "notes_on_the_results": {"notes": ["The Born charges, as means over directions and each element's atoms, are 2.43 for Sr, 2.92 for Si and −1.78 for O."]}, "run_times": {"this_property": ["r²SCAN DFPT Γ-point phonons, permittivity and Born charges with their ground state (30 atoms, 24 k-points): 9.9 min on 16 vCPUs (AMD EPYC)."]}}